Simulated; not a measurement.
{"material": "NiAl(110) on Sn-ended SrSnO₃(010) (orthorhombic perovskite structure)", "family": "metal films on ceramics with which they would react", "design": {"metal": "NiAl(110)", "substrate": "SrSnO3(010):Sn"}, "interface": "NiAl(110) on Sn-ended SrSnO₃(010) (orthorhombic perovskite structure)", "metal_structure": "caesium chloride", "model": "A clean film on a clean face, at 0 K. It is strained to a common cell with at least six of its atoms to a layer, and never to a smaller one or a multiple of that, even where the two lattices match, so it usually meets the face at many different sites. The work of adhesion is the work to part them, or twice the metal's surface energy if that is less. The contact angle follows from it by the Young–Dupré equation.", "method": "r²SCAN+rVV10 with PAW at 450 eV, in the DFT code. The learned potential PET-MAD searched for the face's reconstruction and the film's placing, and DFT relaxed the lowest that it found, with the ceramic's lower half held and the film's outer layers rigid. There is no dipole correction. Each material's crystal and surface energy, and an insulator's band edges, were calculated once beforehand, and aren't among this design's timed runs.", "check_against_measurements": {"summary": "This method failed its check. On 45 pairs that would react, changes in the work of adhesion were 1.3 J/m² from those of liquid drops, mostly read at second hand, where 0.45 was allowed and predicting none gives 0.94. Under half of the large changes had the right sign. The drops' works were divided by 0.78, for temperature. A real drop lies on the products of its reaction, while this film lies on the unreacted crystal. The angle was not scored, and the height and any barrier are unchecked.", "properties": {}}, "known_limit": "The work to part is the strained film's, while the metal's surface energy is the unstrained one. The contact angle, the cap on the work of adhesion and any interface energy therefore mix the two, and may be biased where the strain changes the film's area by over 5%, as it does in this cell. The size of that bias wasn't calculated.", "warnings": ["This face's ending names its highest atoms, or an ionic crystal's highest cation, which needn't make up its whole outer plane.", "A barrier below about 1 eV may be no barrier at all, since r²SCAN's Fermi level stops near its own conduction edge, which lies up to 0.8 eV below HSE06's.", "The film is perfectly ordered, and none of its elements is let gather at a face. Its contact angle is only formal."], "work_of_adhesion_J_per_m2": 2.09, "work_to_part_J_per_m2": 2.09, "work_to_part_before_sides_relax_J_per_m2": 3.41, "work_to_part_by_PET_MAD_J_per_m2": 1.67, "given_back_as_sides_relax_J_per_m2": {"film": 0.3, "ceramic": 1.02}, "contact_angle_degrees": 87, "metal_surface_energy_J_per_m2": 2.0, "ceramic_surface_energy_mean_of_both_faces_J_per_m2": 1.5, "first_layer_above_highest_ceramic_atom_angstrom": 1.72, "first_layer_to_nearest_ceramic_atom": {"Al–Sr": {"least_angstrom": 4.12, "mean_angstrom": 4.49, "film_atoms": 6, "film_atoms_near_the_least": 3, "near_means_within_angstrom": 0.35}, "Al–O": {"least_angstrom": 1.86, "mean_angstrom": 2.1, "film_atoms": 6, "film_atoms_near_the_least": 5, "near_means_within_angstrom": 0.35}, "Al–Sn": {"least_angstrom": 2.79, "mean_angstrom": 2.85, "film_atoms": 6, "film_atoms_near_the_least": 6, "near_means_within_angstrom": 0.35}, "Ni–Sr": {"least_angstrom": 4.56, "mean_angstrom": 4.97, "film_atoms": 6, "film_atoms_near_the_least": 3, "near_means_within_angstrom": 0.35}, "Ni–O": {"least_angstrom": 2.08, "mean_angstrom": 2.9, "film_atoms": 6, "film_atoms_near_the_least": 1, "near_means_within_angstrom": 0.35}, "Ni–Sn": {"least_angstrom": 2.5, "mean_angstrom": 3.01, "film_atoms": 6, "film_atoms_near_the_least": 3, "near_means_within_angstrom": 0.35}}, "in_the_top_angstrom_of_a_cell_of_the_bare_face": "4 O and 2 Sn", "area_angstrom2": 65.2, "film_principal_strains": [-0.002, -0.0574], "angle_as_laid_between_film_shortest_in_plane_bond_and_face_shortest_repeat_degrees": 36.8, "k_mesh": [5, 2, 1], "electron_barrier_with_HSE06_edges_eV": 0.32, "ceramic_HSE06_gap_on_its_mesh_eV": 3.64, "barrier_range_over_the_middle_atoms_eV": 0.35, "barrier_definition": "The bulk's HSE06 conduction edge, lined up on the electrostatic potential at the slab's middle atoms, less the slab's r²SCAN+rVV10 Fermi level. The range is the span of those atoms' line-ups. That span is between single sites of a thin, relaxed slab, and isn't the mean's error. In 173 test designs the innermost atoms alone moved the mean by at most about 0.25 eV.", "bulk_HSE06_and_r2SCAN_edges_seconds_on_16_CPUs": 79, "crystals": ["SrSnO₃ is indexed in Pnma, with a = 5.713 Å, b = 8.066 Å, c = 5.703 Å, as DFT relaxed it. It started from the Crystallography Open Database's entry 9014162, which PET-MAD relaxed first.", "NiAl is indexed in Pm-3m, with a = 2.857 Å, as DFT relaxed it. It started from the Crystallography Open Database's entry 9008802, which PET-MAD relaxed first."], "structure_relaxed_by_PET_MAD": {"cell_angstrom": [[5.703, 0.0, 0.0], [0.0, 11.426, 0.0], [0.0, 0.0, 33.76]], "elements": ["Sr", "Sr", "Sr", "Sr", "O", "O", "O", "O", "O", "O", "O", "O", "Sn", "Sn", "Sn", "Sn", "O", "O", "O", "O", "Sr", "Sr", "Sr", "Sr", "O", "O", "O", "O", "O", "O", "O", "O", "Sn", "Sn", "Sn", "Sn", "O", "O", "O", "O", "Sr", "Sr", "Sr", "Sr", "O", "O", "O", "O", "O", "O", "O", "O", "Sn", "Sn", "Sn", "Sn", "O", "O", "O", "O", "Sr", "Sr", "Sr", "Sr", "O", "O", "O", "O", "O", "O", "O", "O", "Sn", "Sn", "Sn", "Sn", "O", "O", "O", "O", "Al", "Al", "Al", "Al", "Al", "Al", "Ni", "Ni", "Ni", "Ni", "Ni", "Ni", "Al", "Al", "Al", "Al", "Al", "Al", "Ni", "Ni", "Ni", "Ni", "Ni", "Ni", "Al", "Al", "Al", "Al", "Al", "Al", "Ni", "Ni", "Ni", "Ni", "Ni", "Ni", "Al", "Al", "Al", "Al", "Al", "Al", "Ni", "Ni", "Ni", "Ni", "Ni", "Ni"], "positions_angstrom": [[2.941, 0.195, 5.661], [2.941, 5.908, 5.661], [5.611, 3.051, 5.661], [5.611, 8.764, 5.661], [3.144, 2.762, 5.5], [3.144, 8.476, 5.5], [5.408, 5.619, 5.5], [5.408, 11.332, 5.5], [1.687, 4.556, 7.308], [1.687, 10.269, 7.308], [1.162, 1.699, 7.308], [1.162, 7.413, 7.308], [2.841, 2.872, 7.51], [2.841, 8.585, 7.51], [0.008, 0.015, 7.51], [0.008, 5.728, 7.51], [4.032, 1.195, 7.791], [4.032, 6.908, 7.791], [4.521, 4.052, 7.792], [4.521, 9.765, 7.792], [2.874, 5.556, 9.565], [2.874, 11.269, 9.565], [5.68, 2.699, 9.565], [5.68, 8.412, 9.565], [2.492, 2.936, 9.552], [2.492, 8.65, 9.552], [0.359, 0.08, 9.552], [0.359, 5.793, 9.552], [4.472, 4.092, 11.308], [4.472, 9.806, 11.308], [4.083, 1.236, 11.308], [4.083, 6.949, 11.308], [0.0, 0.0, 11.568], [0.0, 5.713, 11.568], [2.852, 2.857, 11.568], [2.852, 8.57, 11.568], [1.236, 1.616, 11.854], [1.236, 7.33, 11.854], [1.615, 4.473, 11.854], [1.615, 10.186, 11.854], [2.831, 0.137, 13.56], [2.814, 5.872, 13.569], [0.037, 2.974, 13.574], [0.028, 8.754, 13.56], [3.222, 2.762, 13.631], [3.219, 8.515, 13.595], [5.326, 5.576, 13.617], [5.345, 11.452, 13.621], [1.636, 4.468, 15.411], [1.575, 10.203, 15.325], [1.248, 1.649, 15.483], [1.227, 7.316, 15.346], [2.869, 2.854, 15.642], [2.839, 8.596, 15.594], [5.707, 0.037, 15.653], [5.688, 5.693, 15.622], [4.134, 1.304, 16.028], [4.077, 6.964, 15.857], [4.453, 4.092, 16.014], [4.428, 9.885, 15.832], [2.836, 5.493, 17.54], [2.878, 11.368, 17.62], [5.668, 2.763, 17.776], [5.691, 8.434, 17.391], [2.538, 2.9, 17.857], [2.374, 8.804, 17.584], [0.406, 0.162, 17.769], [0.384, 5.655, 17.692], [4.194, 4.4, 19.86], [4.425, 9.87, 18.931], [4.016, 1.21, 19.842], [4.112, 7.029, 18.836], [-0.047, 11.203, 19.747], [-0.091, 6.001, 19.672], [2.707, 2.891, 19.885], [3.03, 8.534, 19.498], [1.112, 1.506, 20.108], [1.079, 7.729, 19.752], [1.362, 4.566, 20.068], [1.803, 10.04, 20.381], [6.94, 16.205, 21.921], [6.863, 12.606, 21.949], [6.681, 20.046, 21.39], [9.718, 16.263, 21.724], [9.686, 12.445, 21.748], [9.742, 20.09, 22.188], [8.298, 18.252, 22.285], [8.42, 14.369, 22.41], [8.194, 10.565, 22.255], [5.435, 18.102, 22.255], [5.359, 14.389, 22.469], [5.419, 10.606, 22.272], [6.875, 18.18, 24.19], [6.88, 14.374, 24.246], [6.864, 10.559, 24.208], [9.722, 18.186, 24.215], [9.727, 14.368, 24.325], [9.697, 10.56, 24.192], [8.314, 16.28, 24.15], [8.297, 12.456, 24.136], [8.28, 20.088, 24.226], [5.447, 16.288, 24.192], [5.44, 12.451, 24.183], [5.469, 20.087, 24.177], [6.873, 16.274, 26.24], [6.873, 12.465, 26.24], [6.873, 20.083, 26.24], [9.725, 16.274, 26.24], [9.725, 12.465, 26.24], [9.725, 20.083, 26.24], [8.299, 18.178, 26.24], [8.299, 14.369, 26.24], [8.299, 10.561, 26.24], [5.448, 18.178, 26.24], [5.448, 14.369, 26.24], [5.448, 10.561, 26.24], [6.873, 18.178, 28.26], [6.873, 14.369, 28.26], [6.873, 10.561, 28.26], [9.725, 18.178, 28.26], [9.725, 14.369, 28.26], [9.725, 10.561, 28.26], [8.299, 16.274, 28.26], [8.299, 12.465, 28.26], [8.299, 20.083, 28.26], [5.448, 16.274, 28.26], [5.448, 12.465, 28.26], [5.448, 20.083, 28.26]]}, "structure_relaxed_by_DFT": {"cell_angstrom": [[5.703, 0.0, 0.0], [0.0, 11.426, 0.0], [0.0, 0.0, 33.76]], "elements": ["Sr", "Sr", "Sr", "Sr", "O", "O", "O", "O", "O", "O", "O", "O", "Sn", "Sn", "Sn", "Sn", "O", "O", "O", "O", "Sr", "Sr", "Sr", "Sr", "O", "O", "O", "O", "O", "O", "O", "O", "Sn", "Sn", "Sn", "Sn", "O", "O", "O", "O", "Sr", "Sr", "Sr", "Sr", "O", "O", "O", "O", "O", "O", "O", "O", "Sn", "Sn", "Sn", "Sn", "O", "O", "O", "O", "Sr", "Sr", "Sr", "Sr", "O", "O", "O", "O", "O", "O", "O", "O", "Sn", "Sn", "Sn", "Sn", "O", "O", "O", "O", "Al", "Al", "Al", "Al", "Al", "Al", "Ni", "Ni", "Ni", "Ni", "Ni", "Ni", "Al", "Al", "Al", "Al", "Al", "Al", "Ni", "Ni", "Ni", "Ni", "Ni", "Ni", "Al", "Al", "Al", "Al", "Al", "Al", "Ni", "Ni", "Ni", "Ni", "Ni", "Ni", "Al", "Al", "Al", "Al", "Al", "Al", "Ni", "Ni", "Ni", "Ni", "Ni", "Ni"], "positions_angstrom": [[2.941, 0.195, 5.661], [2.941, 5.908, 5.661], [5.611, 3.051, 5.661], [5.611, 8.764, 5.661], [3.144, 2.762, 5.5], [3.144, 8.476, 5.5], [5.408, 5.619, 5.5], [5.408, 11.332, 5.5], [1.687, 4.556, 7.308], [1.687, 10.269, 7.308], [1.162, 1.699, 7.308], [1.162, 7.413, 7.308], [2.841, 2.872, 7.51], [2.841, 8.585, 7.51], [0.008, 0.015, 7.51], [0.008, 5.728, 7.51], [4.032, 1.195, 7.791], [4.032, 6.908, 7.791], [4.521, 4.052, 7.792], [4.521, 9.765, 7.792], [2.874, 5.556, 9.565], [2.874, 11.269, 9.565], [5.68, 2.699, 9.565], [5.68, 8.412, 9.565], [2.492, 2.936, 9.552], [2.492, 8.65, 9.552], [0.359, 0.08, 9.552], [0.359, 5.793, 9.552], [4.472, 4.092, 11.308], [4.472, 9.806, 11.308], [4.083, 1.236, 11.308], [4.083, 6.949, 11.308], [0.0, 0.0, 11.568], [0.0, 5.713, 11.568], [2.852, 2.857, 11.568], [2.852, 8.57, 11.568], [1.236, 1.616, 11.854], [1.236, 7.33, 11.854], [1.615, 4.473, 11.854], [1.615, 10.186, 11.854], [2.833, 0.138, 13.583], [2.818, 5.869, 13.578], [0.034, 2.966, 13.584], [0.022, 8.754, 13.567], [3.224, 2.768, 13.617], [3.215, 8.51, 13.579], [5.327, 5.567, 13.602], [5.344, 11.452, 13.604], [1.635, 4.455, 15.378], [1.558, 10.182, 15.291], [1.256, 1.628, 15.42], [1.231, 7.302, 15.306], [2.863, 2.843, 15.64], [2.839, 8.589, 15.583], [5.706, 0.034, 15.646], [5.689, 5.681, 15.612], [4.113, 1.275, 15.984], [4.068, 6.941, 15.812], [4.46, 4.071, 15.994], [4.434, 9.867, 15.773], [2.832, 5.469, 17.545], [2.866, 11.375, 17.653], [5.646, 2.765, 17.85], [5.703, 8.428, 17.355], [2.537, 2.868, 17.803], [2.382, 8.798, 17.546], [0.396, 0.159, 17.72], [0.395, 5.664, 17.645], [4.202, 4.397, 19.788], [4.423, 9.858, 18.85], [4.021, 1.182, 19.799], [4.123, 7.028, 18.751], [-0.039, 11.152, 19.718], [-0.083, 6.033, 19.642], [2.705, 2.876, 19.851], [3.049, 8.513, 19.474], [1.096, 1.503, 20.045], [1.055, 7.769, 19.685], [1.359, 4.555, 19.979], [1.826, 10.063, 20.288], [6.949, 16.196, 21.832], [6.864, 12.621, 21.879], [6.692, 20.066, 21.345], [9.715, 16.261, 21.646], [9.694, 12.445, 21.692], [9.745, 20.101, 22.112], [8.294, 18.256, 22.208], [8.434, 14.369, 22.346], [8.181, 10.581, 22.191], [5.445, 18.087, 22.189], [5.353, 14.403, 22.398], [5.432, 10.61, 22.224], [6.877, 18.175, 24.108], [6.887, 14.382, 24.159], [6.864, 10.579, 24.145], [9.725, 18.199, 24.134], [9.722, 14.376, 24.258], [9.695, 10.56, 24.118], [8.32, 16.298, 24.06], [8.303, 12.458, 24.07], [8.265, 20.095, 24.127], [5.439, 16.285, 24.121], [5.428, 12.468, 24.094], [5.486, 20.089, 24.069], [6.872, 16.28, 26.158], [6.872, 12.471, 26.158], [6.872, 20.088, 26.158], [9.723, 16.28, 26.158], [9.723, 12.471, 26.158], [9.723, 20.088, 26.158], [8.297, 18.184, 26.158], [8.297, 14.375, 26.158], [8.297, 10.566, 26.158], [5.446, 18.184, 26.158], [5.446, 14.375, 26.158], [5.446, 10.566, 26.158], [6.872, 18.184, 28.178], [6.872, 14.375, 28.178], [6.872, 10.566, 28.178], [9.723, 18.184, 28.178], [9.723, 14.375, 28.178], [9.723, 10.566, 28.178], [8.297, 16.28, 28.178], [8.297, 12.471, 28.178], [8.297, 20.088, 28.178], [5.446, 16.28, 28.178], [5.446, 12.471, 28.178], [5.446, 20.088, 28.178]]}, "notes_on_the_results": {"warnings": ["The ceramic's top, from which the height is taken, is at its highest O, and 0.41 Å above the bare face's. Of the atoms in its outer 1 Å, 5 of 8 O have risen by 0.11 to 0.41 Å, 2 of 4 Sn have risen by 0.11 to 0.24 Å, 3 of 8 O have sunk by 0.19 to 0.67 Å and 1 of 4 Sn has sunk by 0.14 Å. The rest have kept their heights within 0.1 Å.", "By PET-MAD's energies of known phases, these two would react, by 0.50 eV an atom. This is their contact before any new phase has grown."]}, "run_times": ["search of a film's placings with PET-MAD (128 atoms): 164 s on 16 vCPUs (AMD EPYC).", "r²SCAN+rVV10 relaxation of a slab, 5 runs (48 to 128 atoms): 63 to 829 s each on 16 vCPUs (Intel Xeon).", "r²SCAN+rVV10 levels of a slab (128 atoms): 169 s on 16 vCPUs (Intel Xeon)."]}